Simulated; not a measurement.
{"formula": "CaY2Cu6", "space_group": "P6/mmm", "property": "electric field gradients and quadrupole couplings", "method": {"name": "r²SCAN", "program": "dft", "known_error": "In our tests on 74 crystals, 83 quadrupole couplings of various elements lay typically 10% from the measured ones, and within 25% four times in five, though small ones can be far off."}, "notes": ["The gradients are for atoms at rest. Vzz is the tensor's principal value of largest size. A coupling is the size of eQVzz/h, for the isotope's tabulated quadrupole moment Q (Stone, IAEA, INDC(NDS)-0833, 2021)."], "caution": "Some of these results are doubtful; see the notes after them.", "values": {"sites": {"Ca": {"Vzz_1e21_V_per_m2": null}, "Y": {"Vzz_1e21_V_per_m2": -4.74, "asymmetry": 0.0}, "Cu": {"Vzz_1e21_V_per_m2": 5.08, "asymmetry": 0.39, "Vzz_axis": "along c", "isotope": "63Cu", "quadrupole_coupling_size_MHz": 27.0, "highest_NQR_line_MHz": 13.9}}}, "structure": {"cell": {"a": 7.255, "c": 3.655}, "sites": [["Ca", "1a", 0, 0, 0], ["Y", "2c", "1/3", "2/3", 0], ["Cu", "6k", 0.3348, 0, 0.5]], "relaxed_in": "r²SCAN", "starting_structure": "a calculated one from the Alexandria database"}, "ground_state": {"method": "r²SCAN", "program": "dft", "energy_above_hull_meV_per_atom": 31, "magnetic_order": "none"}, "notes_on_the_results": {"notes": ["In 10²¹ V/m², Vzz comes out as −0.09 (asymmetry 0.00) at Ca. That isn't given as a value, since it changes much with the k-points.", "By Löwdin's projections, Cu's d orbitals hold 9.76 electrons, and dxy + dx²−y² − (dxz + dyz)/2 − dz² is −0.01, with z along the axis of Vzz. These counts move charge from anions to cations, so they compare only between sites with like neighbours, and to about 0.03 electron. A positive imbalance makes Vzz more positive, but uneven p orbitals, which aren't counted, often outweigh it.", "At Y, a coarser mesh of k-points may change the gradient by up to a quarter, or by 0.04 × 10²¹ V/m² where it is small."]}, "run_times": {"this_property": ["r²SCAN single point with electric field gradients (9 atoms, 3,168 k-points): 13 s on 16 vCPUs (AMD EPYC).", "r²SCAN single point with electric field gradients (9 atoms, 1,377 k-points): 24 s on 4 vCPUs (AMD EPYC).", "r²SCAN single point (9 atoms, 686 k-points): 25 s on 4 vCPUs (AMD EPYC).", "Together these used 6.7 vCPU-minutes."]}}